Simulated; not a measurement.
{"formula": "SrSc2Pt9", "space_group": "R-3m", "property": "relaxed structure and formation energy", "method": {"name": "r²SCAN", "program": "our DFT code", "known_error": "On alloys and other crystals with few anions or none in our tests, it missed measured formation enthalpies by 0.05 eV per atom and volumes by 1.5% on average. Its competing phases and elements may have used any of our builds. Put on one zero, their energies agreed within 0.13 meV per atom in nine of ten, but about one magnetic run in fifty ended in another state."}, "notes": ["A learned potential took the relaxation's first steps, and DFT finished it. No distortion of lower symmetry was looked for, except any that an order of spins or orbitals brings, so the crystal may be unstable against one.", "The values with spin–orbit coupling rest on a further run, with no atom moved. All the others leave it out. In our tests on six compounds, our DFT code and VASP differed by 0.01 eV per atom on average in the coupling's effect on the formation energy.", "The hull is built from a list of measured and predicted phases of these elements, in the same method. Most of those were relaxed by a learned potential and then loosely by DFT, which in a few left the potential's cell as it was.", "In our tests the cohesive energies of 22 transition metals missed by 0.4 eV per atom on average, and a compound carries its elements' errors in proportion.", "The states at the Fermi level are averaged over about 0.1 eV.", "A label such as Pt1 counts that element's sites, in the structure's order.", "The formation energy is relative to fcc Sr (ferromagnetic in r²SCAN, unlike the real metal; the moments lower that metal by about 8 meV per Sr atom), hcp Sc (ferromagnetic in r²SCAN, unlike the real metal; the moments lower that metal by about 40 meV per Sc atom) and fcc Pt.", "Our list of phases has no other structure of this formula, so none was compared."], "structure": {"cell": {"a": 5.357, "c": 26.027}, "sites": [["Sr", "3a", 0, 0, 0], ["Sc", "6c", 0, 0, 0.1427], ["Pt", "3b", 0, 0, 0.5], ["Pt", "6c", 0, 0, 0.3327], ["Pt", "18h", 0.1636, 0.8364, 0.2461]], "relaxed_in": "r²SCAN", "before_relaxation": {"source": "a guess, made by putting other elements into a known structure and scaling its cell", "space_group": "R-3m", "cell": {"a": 5.372, "c": 25.772}, "sites": [["Sr", "3a", 0, 0, 0], ["Sc", "6c", 0, 0, 0.1418], ["Pt", "3b", 0, 0, 0.5], ["Pt", "6c", 0, 0, 0.3329], ["Pt", "18h", 0.1648, 0.8352, 0.2474]]}}, "values": {"formation_energy_eV_per_atom": -0.823, "energy_above_hull_meV_per_atom": 183, "cohesive_energy_eV_per_atom": 5.9, "band_gap_eV": 0.0, "states_at_fermi_level_per_eV_per_atom": 0.8, "unenhanced_sommerfeld_coefficient_mJ_per_K2_per_mol_of_atoms": 1.88, "density_g_per_cm3": 14.89, "volume_Å3_per_atom": 17.97, "magnetic_order": "none", "formation_energy_with_spin_orbit_eV_per_atom": -0.805, "band_gap_with_spin_orbit_eV": 0.0, "states_at_fermi_level_with_spin_orbit_per_eV_per_atom": 0.72, "dimensions_of_bonding": 3, "is_polar": false, "nearest_neighbours_Å": {"Pt–Pt": 2.6, "Sc–Pt": 3.04, "Sr–Pt": 3.09}, "neighbours": {"Sr": "18 Pt (6 at 3.09 and 12 at 3.51 Å) and 2 Sc at 3.71 Å", "Sc": "12 Pt (6 at 3.04, 3 at 3.09 and 3 at 3.16 Å), 3 Sc at 3.34 Å and 1 Sr at 3.71 Å", "Pt1": "6 Pt at 2.60 Å and 6 Sc at 3.16 Å [icosahedron]", "Pt2": "9 Pt (3 at 2.72, 3 at 2.78 and 3 at 3.09 Å) and 3 Sr at 3.09 Å", "Pt3": "7 Pt at 2.60 to 2.78 Å, 3 Sc (2 at 3.04 and 1 at 3.09 Å) and 2 Sr at 3.51 Å [icosahedron]"}, "lowest_mixture_of_other_formulas": [{"formula": "ScPt3", "space_group": "Pm-3m", "share_of_atoms": 0.667, "formation_energy_eV_per_atom": -1.119, "structure_is_from": "the Materials Project"}, {"formula": "SrPt3", "space_group": "R-3m", "share_of_atoms": 0.333, "formation_energy_eV_per_atom": -0.782, "structure_is_from": "OQMD"}], "energy_above_that_mixture_meV_per_atom": 183}, "notes_on_the_results": {"notes": ["No lower state came from starting with parallel or opposed spins."]}, "run_times": {"relaxation_and_ground_state": ["The learned potential PET-MAD, first guess at the structure, which DFT may not use (12 atoms): 12 s on 4 vCPUs (AMD EPYC).", "Our DFT code, r²SCAN single point, 17 runs (12 atoms): from 18 s (49 k-points, spin-polarised) to 65 s (196 k-points, spin-polarised, light settings) on 4 vCPUs (Intel Xeon), summing to 11 min.", "Our DFT code, r²SCAN single point, 2 runs (12 atoms, 196 k-points, spin-polarised, light settings): 17 to 26 s each on 16 vCPUs.", "Our DFT code, r²SCAN relaxation (12 atoms, 196 k-points, 6 steps): 11 s on 16 vCPUs (Intel Xeon).", "Our DFT code, r²SCAN single point with band energies (12 atoms, 242 k-points, bands at 150 k-points): 12 s on 16 vCPUs (AMD EPYC).", "Our DFT code, r²SCAN single point with density of states (12 atoms, 108 k-points, 864-point k-mesh for the density of states): 12 s on 16 vCPUs (AMD EPYC).", "Our DFT code, r²SCAN+SOC single point with density of states (12 atoms, 108 k-points, 864-point k-mesh for the density of states): 47 s on 16 vCPUs (Intel Xeon).", "Together these used 80 vCPU-minutes."]}}